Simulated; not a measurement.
{"defect": "a dangling bond on Si, backed by two Si and one O", "passivant": "H", "place": "0.6 Å into the Si from interface 1, the upper (001) face of Si under Al₂O₃", "stack": "Al₂O₃ on Si(001)", "series": ["one dangling bond's passivants (at H114, a dangling bond on Si, backed by two Si and one O) in a stack of Al₂O₃ on Si(001), by the passivant", "H on the dangling bonds in a stack of Al₂O₃ on Si(001)"], "model": "The clean cell has 255 atoms and is 10.9 × 10.9 Å in the plane. It repeats 17 Å of Si and 15 Å of amorphous Al₂O₃, with no vacuum. The cell is a periodic stack of 17 Å of Si(001), at its own r²SCAN lattice in the plane, and 15 Å of amorphous Al₂O₃, of about 3.2 g/cm³. The channel's two faces have 24 Si–O and 4 Si–H bonds, and 2 Si–Si between their own atoms. The film has just enough oxygen to close every shell. The learned potentials NEP89 and PET-MAD melted the film and cooled it over about 110 ps, with restraints that kept the faces' chosen bonds, the layers and a small dipole, and kept it from crystallising. It was chosen from several such quenches for a clean gap and a weak field in the channel, in r²SCAN. r²SCAN made and undid 12 defects in it, to let it settle, and relaxed its atoms and its period. A real interface has many local structures, and this is only one model. The disorder of so small a cell leaves a built-in field of about 0.7 V/nm in the film, in HSE06, which shifts its levels with depth.", "method": "Plane-wave PAW DFT in our DFT code, with waves that fade out about a cutoff of 510 eV and end at 561, the one k-point (¼, ¼, ¼) and 0.01 eV of Gaussian smearing. The meta-GGA r²SCAN and the screened hybrid HSE06 each relaxed all the atoms, at a fixed lattice. The learned potential PET-MAD, which knows no charge, relaxed 12 starts of the bare defect and 13 with the passivant, and proposed their forms. Rough neutral single points, and then the relaxed states' orbitals, suggested which charges could be stable with the Fermi level between about -1.6 and 2.7 eV on HSE06's scale below. No charge past ±4 was tried, nor past ±2 in a cell that differs from the clean one only by an O atom or an added H. r²SCAN relaxed the likeliest forms, and any that were built by rule, with the charge +1, 0 or −1 when bare and 0 with the passivant. In each charge that the passivated one held, it also relaxed any new form among the lowest two that another learned potential found from those forms and 32 or more distortions. HSE06 relaxed the lowest of them, and further starts. Each charge's lowest state was then solved again with a free spin and a search for lower electronic states. A charge counts only if it stays at the defect, and its periodic images are removed by this study's own solution of Komsa and Pasquarello's model for layered dielectrics. The single points are only of the charges that HSE06 holds. So small a cell can't show a shallow level. A layer's band edges are calculated apart, in the same functional on a k-mesh, and lined up by the potential at its inner atoms. They are the bulk material's, and lack a thin layer's confinement, though a monolayer's are those of the lone sheet. A crystal's have r²SCAN's shift from spin–orbit coupling, which nothing else has, and a glass's lie in the tails of its bands. No energy has vibrations or temperature.", "known_errors": "Against 10 measured activation energies of H₂'s reaction with dangling bonds and of the H's loss, with zero-point terms, HSE06 was 0.35 eV off on average (16% of their size). That missed our marks, but beat predicting no change between like cases. The others' mean misses were: HISS 0.36 eV (17%), r²SCAN 0.39 eV (18%). At the Si and Ge of a channel, its barriers counted from H₂ in the gas were on average 0.33 eV too low (21%), and its energies to free an H atom 0.48 eV too high (18%). Some of the measured barriers count from H₂ dissolved in the oxide, which could move that first error by 0.1 eV (6%) either way. Those are all in Si, SiGe, SiC or SiO₂, and no other material's, passivant's or step's energy was checked. r²SCAN's anharmonic X–H stretches were on average 2.6% from 12 measured ones, some of them on free surfaces. That failed our check, as it did no better between like cases than predicting no change. Against 10 measured levels of dangling bonds at Si and SiC under SiO₂, HSE06 was 0.58 eV off on average (28% of the gap). That failed our check, as it did no better between like cases than predicting no change. On Si its +1/0 levels were on average 0.31 eV too low (28%), and its 0/−1 levels 0.13 eV too high (12%). On SiC those of a C adatom over a second-layer C, which may not be the measured centre, were 2.01 eV too high (62%). Against 46 measured levels of main-group defects in bulk crystals, placed in the middle of such stacks' channels, HSE06 gave a value for 43, and was 0.13 eV off on average (7% of the gap). That missed our marks, but beat predicting no change between like cases. Against 24 measured levels of transition metals placed likewise, HSE06 was 0.18 eV off on average (13% of the gap). That passed our check. Against 9 measured levels in insulators, which are less surely assigned, HSE06 gave a value for 7, and was 0.54 eV off on average (8% of the insulator's calculated gap), mostly too low. That missed our marks, but beat predicting no change between like cases. Against 36 measured valence offsets at insulators, HSE06 was 0.73 eV off on average (36% of their size), mostly too low. That missed our marks, but beat predicting no change between like cases. HSE06's isotropic hyperfine couplings were a median of 22% from 9 measured ones. That missed our marks, but beat predicting no change between like cases. This stack's HSE06 barrier for holes from Si into amorphous Al₂O₃, as a mean over its interfaces, is 0.44 eV (14%) under the median of 4 laboratories' measurements, which span 0.8 eV. This stack's HSE06 barrier for electrons from the valence edge of Si into amorphous Al₂O₃, as a mean over its interfaces, is 0.74 eV (22%) under the median of 2 laboratories' measurements. A 4×4 k-mesh moved r²SCAN's formation energies of seven defects by up to 0.03 eV (about 1%) in a stack on Si that is 12 Å wide, and a Si vacancy's by 0.18 eV (about 5%) in one of 11 Å. The search for forms had one round unless the method says two, and it can miss a lower one, above all in a glass. After one round, a harder search put some charge over 0.1 eV lower in r²SCAN in 18 of 70 random defects, by 0.55 eV on average (19% of those formation energies) and up to 1.3. After two, a third round did so in 8 of 50 others, by 0.47 eV on average (23% of those formation energies) and up to 1.0. A state with fewer than two unpaired electrons had our DFT code's light search for lower electronic states, and its standard one lowered none of 180 such states. In 139 defects, VASP's r²SCAN levels on the same structures differed by 0.02 eV on average (0.8% of the first layer's HSE06 gap). In 73 cases drawn at random, a wider search from another seed found a passivated form over 0.1 eV lower in r²SCAN for 21, by up to 3.44 eV (74% of its binding energy). In 69 cases, VASP's r²SCAN binding energy on the same structures differed by 0.03 eV on average (0.5%).", "notes": ["The passivated site is the clean stack's own, which was built round this H.", "In each charge the search preferred forms in which the passivant stays as a cap on that atom. One with other bonds can be lower.", "The lone interstitial: In HSE06's charge +1 it brings the new bonds Si34–H256 and Si41–H256. In HSE06's charge −1 it brings the new bond Si37–H256.", "With the passivant: No other charge was run, as no form had an orbital at the defect that could take one in that range. This cell can't show a shallow level."], "conventions": "Edges, levels and orbitals count from each functional's own valence edge of Si, where that layer comes nearest to the bare defect, though a lone interstitial inside that layer counts from the edge at its own place. A built-in field makes that edge vary with depth, which moves any energy that changes the charge. A binding energy is what it takes to remove the passivant, and a reaction energy is negative where passivation gives energy off. An energy at an edge or at mid-gap has the Fermi level there in Si, and each defect in its lowest held charge. Atoms keep their numbers in the clean stack, added ones follow those, and z runs across the layers. Each near atom is at its periodic image nearest the defect, so a bond may cross the cell's edge. An IAO charge is an atom's charge in our DFT code's intrinsic atomic orbitals.", "band_edges_eV": {"HSE06": {"Si": {"valence": 0.0, "conduction": 1.13}, "amorphous Al₂O₃": {"valence": -2.19, "conduction": 3.25}}, "HISS": {"Si": {"valence": 0.0, "conduction": 1.41}, "amorphous Al₂O₃": {"valence": -2.62, "conduction": 3.89}}, "TASK": {"Si": {"valence": 0.0, "conduction": 1.0}, "amorphous Al₂O₃": {"valence": -1.85, "conduction": 4.27}}, "r²SCAN": {"Si": {"valence": 0.0, "conduction": 0.76}, "amorphous Al₂O₃": {"valence": -1.59, "conduction": 2.78}}, "G₀W₀ from HSE06, in the bulk crystal, on HSE06's scale, with no like correction to the defect's levels": {"known_error": "G₀W₀'s edges aren't shown to be better than the hybrids'. It has no vertex terms or vibrations, its gap of Si is 1.41 eV, or 26% over the 1.12 measured at room temperature, and a start from r²SCAN made seven crystals' gaps 6 to 15% narrower.", "Si": {"valence": -0.55, "conduction": 0.86}}}, "binding_energy_eV": {"against a free H atom": {"with both in charge 0": {"HSE06": 3.43, "HISS": 3.52, "r²SCAN": 3.43}, "at the valence edge": {"HSE06": 2.85, "HISS": 2.85, "r²SCAN": 3.1}, "at mid-gap": {"HSE06": 3.41, "HISS": 3.52, "r²SCAN": 3.43}, "at the conduction edge": {"HSE06": 3.24, "HISS": 3.4, "r²SCAN": 3.34}}, "against interstitial H, as found at one place 7.9 Å into the Si": {"at the valence edge, where HSE06 gives that the charge +1": {"HSE06": 1.48, "r²SCAN": 1.85}, "at mid-gap, where HSE06 gives that the charge +1": {"HSE06": 2.6, "r²SCAN": 2.56}, "at the conduction edge, where HSE06 gives that the charge −1": {"HSE06": 2.31, "r²SCAN": 2.44}}}, "reaction_energy_at_mid-gap_eV": {"exchanging atoms with H₂ molecules": {"HSE06": -1.15, "HISS": -1.26, "r²SCAN": -1.1}}, "effect on the gap of Si": {"bare, it has a deep level in the gap; with the passivant, it is neutral across the gap": ["HSE06", "HISS", "r²SCAN"]}, "lowest_held_charges_as_the_Fermi_level_rises_through_that_gap": {"bare": {"HSE06": ["+1", "0", "−1"], "HISS": ["+1", "0", "−1"], "TASK": ["+1", "0", "−1"], "r²SCAN": ["+1", "0", "−1"]}, "passivated": {"HSE06": ["0"], "HISS": ["0"], "r²SCAN": ["0"]}}, "charge_transition_levels_eV": {"bare": {"+1/0": {"HSE06": 0.58, "HISS": 0.67, "TASK": 0.53, "r²SCAN": 0.33}, "0/−1": {"HSE06": 0.94, "HISS": 1.29, "TASK": 0.56, "r²SCAN": 0.66}}, "passivated": "No deep level was found."}, "agreement_of_the_functionals": {"spread_of_the_binding_energy_at_mid-gap": "0.11 eV, or 3% of HSE06's binding energy", "all_give_the_reaction_with_the_elements_one_sign": true, "all_give_one_effect_on_the_gap": true}, "bare_at_mid-gap_in_HSE06": [{"charge": "+1", "net_spin_moment_mu_B": 0, "atoms": [{"atom": "Si103", "bonds_angstrom": {"O106": 1.695, "O233": 1.805, "Si93": 2.407, "Si92": 2.445}, "bond_angles_degrees": [92.5, 100.1, 105.0, 108.9, 121.3, 126.6], "iao_charge": 0.97, "iao_charge_in_the_clean_stack": 0.66}, {"atom": "Al132", "bonds_angstrom": {"O164": 1.836, "O236": 1.847, "O198": 1.865, "O178": 1.933, "O186": 1.943}, "iao_charge": 1.31, "iao_charge_in_the_clean_stack": 1.29}, {"atom": "O201", "bonds_angstrom": {"Al254": 1.753, "Al148": 1.847}, "bond_angles_degrees": [99.2], "iao_charge": -0.89, "iao_charge_in_the_clean_stack": -0.88}], "new_bonds_angstrom": {"Si103–O233": 1.81, "O106–Al170": 2.11}, "broken_bonds_angstrom": {"Al132–O201": 2.49}, "largest_move_of_a_host_atom_angstrom": {"within 5 Å": 1.08, "beyond": 0.35}, "included_correction_for_periodic_images_eV": 0.05}], "passivated_in_HSE06": [{"charge": "0", "net_spin_moment_mu_B": 0, "atoms": [{"atom": "Si103", "bonds_angstrom": {"H114": 1.475, "O106": 1.661, "Si92": 2.329, "Si93": 2.333}, "bond_angles_degrees": [105.9, 106.8, 107.6, 110.2, 112.0, 114.2], "iao_charge": 0.66, "iao_charge_in_the_clean_stack": 0.66}, {"atom": "H114", "bonds_angstrom": {"Si103": 1.475}, "iao_charge": -0.09, "iao_charge_in_the_clean_stack": -0.09}], "distances_across_the_defect_angstrom": {"Si103–H114": 1.47}, "largest_move_of_a_host_atom_angstrom": {"within 5 Å": 0.0, "beyond": 0.0}, "included_correction_for_periodic_images_eV": 0.0, "near_atoms_angstrom": {"Si103": [0.39, 0.28, -0.56], "H114": [-0.39, -0.28, 0.56], "O106": [1.54, 1.29, 0.07], "Si92": [-1.16, 1.34, -1.94], "Si93": [1.52, -1.43, -1.68], "O233": [0.1, -0.93, 2.63], "Al170": [0.95, 0.52, 2.85], "O225": [0.11, 1.98, 2.42], "O111": [-1.72, 3.08, 0.59], "Si104": [2.67, 2.48, -0.18], "Si100": [-2.64, 2.51, -0.59], "O144": [2.61, -0.02, 2.66], "Al137": [-1.58, 2.63, 2.25], "O238": [-2.81, -0.96, 2.4], "Al219": [-1.41, -1.21, 3.38], "Si102": [2.64, -2.9, -0.17], "O105": [-3.74, 1.39, -0.06], "Si87": [0.22, 2.79, -3.1], "Si88": [2.97, -0.05, -2.98]}}], "hydrogen's_vibrations_in_r²SCAN": {"charge": "0", "stretches_with_only_that_bond's_atoms_moving_per_cm": [{"bond": "Si103–H114", "length_angstrom": 1.476, "with_H": {"harmonic": 2258, "anharmonic_fundamental": 2193}, "with_D": {"harmonic": 1624, "anharmonic_fundamental": 1591}}], "harmonic_modes_of_its_H_with_all_other_atoms_held_per_cm": [630, 784, 2224], "their_zero_point_energy_eV": {"H": 0.226, "D": 0.16}}, "run_times": ["r²SCAN relaxation in our DFT code, 51 runs (254 to 256 atoms): 48 to 466 s each on 16 vCPUs (AMD EPYC, Intel Xeon).", "search of the defect's forms with the learned potential PET-MAD, 5 runs (254 to 256 atoms): 304 to 559 s each on 16 vCPUs (AMD EPYC, Intel Xeon).", "r²SCAN single point with a search for lower states in our DFT code, 8 runs (254 to 256 atoms): 108 to 524 s each on 16 vCPUs (AMD EPYC, Intel Xeon).", "r²SCAN rough single points on the proposed forms in our DFT code, 6 runs (254 to 256 atoms): 52 to 113 s each on 16 vCPUs (AMD EPYC, Intel Xeon).", "HSE06 relaxation in our DFT code, 2 runs (255 atoms): 289 to 419 s each on 16 vCPUs (AMD EPYC, Intel Xeon 6975P-C).", "HSE06 single point with a search for lower states in our DFT code (255 atoms): 433 s on 32 vCPUs (AMD EPYC).", "HSE06 relaxation in our DFT code, 7 runs (254 to 256 atoms): 14 to 37 s each on one H200.", "HSE06 single point with a search for lower states in our DFT code, 5 runs (254 to 256 atoms): 30 to 35 s each on one H200.", "HISS single point with a search for lower states in our DFT code, 3 runs (254 atoms): 49 to 76 s each on one H200.", "HISS single point with a search for lower states in our DFT code, 2 runs (255 atoms): 512 to 1,144 s each on 32 vCPUs (AMD EPYC, AMD EPYC 9755).", "TASK single point with a search for lower states in our DFT code, 4 runs (254 to 255 atoms): 87 to 258 s each on 16 vCPUs (AMD EPYC, Intel Xeon).", "relaxations with a learned potential, and not DFT, 8 runs (255 to 256 atoms): 3 to 14 s each on one shared H100.", "HSE06 single point with a search for lower states in our DFT code, 2 runs (255 to 256 atoms): 33 to 40 s each on one H100.", "r²SCAN displacements of hydrogen in our DFT code (255 atoms): 489 s on 16 vCPUs (Intel Xeon).", "HSE06 relaxation in our DFT code, 3 runs (256 atoms): 16 to 25 s each on one H100."]}